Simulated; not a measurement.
{"subject": "Diffusion of F along the Σ3 (111)[1-10] symmetric tilt boundary of Ta (bcc)", "series": ["Solutes and the host's own atoms diffusing along the Σ3 (111)[1-10] symmetric tilt boundary of Ta (bcc), in which the moving element changes", "Diffusion of F along grain boundaries of Ta (bcc), in which the boundary changes", "Diffusion of F along the Σ3 (111)[1-10] symmetric tilt boundary of metals, in which the host changes"], "method": "Plane-wave PAW r²SCAN, at a cutoff of 570 eV, with no spin–orbit coupling, zero-point energy, tunnelling or entropy. The periodic cell has 118 sites and one defect, 9.3 Å from its images. Its size is fixed, as are the atoms at its second boundary, 14.3 Å away. The perfect crystal's cell has 128 sites, and meshes that are about as dense. A learned potential proposed the defect's forms and the hops between them, some of several atoms at once, within about 4.5 Å of the boundary. An optimiser of ours then relaxed on r²SCAN's forces the forms that might be lowest, and the forms and saddles of the lowest routes, aiming at 0.03 eV/Å, on 6 k-points and with a Gaussian smearing of 0.25 eV. Those runs had no spin. Hops in which atoms pass from site to site in a ring round the cell were left out. Each relaxed hop was traced from end to end, in steps that move no atom by more than about 1 Å, so a short one may have no points but its ends and its top. No frequencies were calculated. Each energy is a single point on 30 k-points, with a search for lower electronic states, extrapolated from a smearing of 0.15 eV. There the program solves a few k-points and interpolates to the rest, and the search's trials take a coarser mesh. The other methods are such single points on r²SCAN's deciding structures, on 30 k-points, scaled to their own volume of Ta: PBEsol (510 eV, lengths × 0.9924) and RPBE (510 eV, lengths × 1.0104). Lengths, charges and moments are r²SCAN's. A route is a chain of hops that carries F on without end, at least partly along the named direction, and its migration barrier is its highest point over that defect's lowest form. A guest and its vacancy or extra atom travel together, within about half the cell's width, so routes on which they part are left out. Each activation energy counts from the lowest state in its own cell, so where the boundary binds the mover it can have a higher one than the crystal and still carry more. An activation energy adds the cost of forming that defect from the lowest state of F in the same cell, with the host's atoms taken from or given to the perfect crystal.", "known_errors": "In random cases without a gap, a second search, twice as hard and on another potential, changed the easiest direction's value by 0.03 eV on average (2% of the mean value), and by over 0.1 eV in 4 of 32, and the other direction's by 0.02 eV on average (1% of the mean value), and by over 0.1 eV in 3 of 32. In tests, mostly of metals' grain boundaries, a new search in a cell of about twice the area changed the easiest direction's value by 0.15 eV on average (8% of the mean value), and by over 0.1 eV in 7 of 12, and the other direction's by 0.13 eV on average (6% of the mean value), and by over 0.1 eV in 3 of 11. One ordered boundary or interface at 0 K isn't a real one, which is more disordered and has many routes.", "lab_check": "This sort missed its lab check, of activation energies in metals. Differences between guests in one metal were off by 0.41 eV, or 148% of their measured size. Differences between metals' self-diffusion were off by 0.50 eV, or 54% of their measured size. Most guests' measurements are of the triple product, which includes segregation, and were compared with the route's top over the guest in the perfect crystal. The median of three of our higher-energy boundaries stood for a polycrystal. Each was taken in its easiest direction, though a real polycrystal needs the harder ones too.", "clean_boundary": {"method": "r²SCAN", "crystal": "bcc", "sigma": 3, "disorientation_deg": 60.0, "energy_J_m2": 1.348, "excess_volume_A": 0.2, "work_of_separation_J_m2": 4.56, "roomiest_hole_radius_A": 2.12, "roomiest_hole_radius_in_the_bulk_A": 1.85, "repeat_in_coincidence_cells": 4, "found_by": "A search of 24,973 trials on interatomic potentials, ranked by the learned PET-MAD, varied the grains' slide, the boundary's number of atoms and its repeat, at the crystal's composition. r²SCAN relaxed the lowest candidates, and this is the lowest of those that ended soundly, or the simplest that ties with it."}, "doubts": ["Some of these results are doubtful; see the notes after them."], "in_the_perfect_crystal": [{"defect": "F on a site", "searched": {"PET-MAD": {"starts": 5, "forms": 1}, "r²SCAN": {"forms": 1}}, "forms": [{"form": "A", "F": {"neighbours_A": {"Ta": [2.22, 2.33, 2.33, 2.33, 2.34]}, "next_atom_beyond_those_A": 3.62, "Voronoi_volume_A3": 15.7, "from_the_nearest_Ta_site_A": 1.31, "Bader_charge_e": -0.85}, "over_the_lowest_form_eV": {"r²SCAN": 0.0}}], "lowest_form_over_the_lowest_state_of_F_here_eV": {"r²SCAN": 1.21, "PBEsol": 1.06, "RPBE": 0.92}}, {"defect": "F in place of Ta, with one Ta vacancy", "not_calculated": "The learned potential put this defect's forms, and any routes that it found, over 1 eV above another's."}, {"defect": "F as an interstitial", "searched": {"PET-MAD": {"starts": 22, "forms": 2, "paths": 105}, "r²SCAN": {"forms": 1, "paths": 5, "further_tops_looked_at": 8}}, "forms": [{"form": "A", "F": {"neighbours_A": {"Ta": [2.07, 2.07, 2.39, 2.4, 2.4, 2.41]}, "next_atom_beyond_those_A": 3.7, "Voronoi_volume_A3": 11.9, "Bader_charge_e": -0.88}, "over_the_lowest_form_eV": {"r²SCAN": 0.0}}], "lowest_form_over_the_lowest_state_of_F_here_eV": {"r²SCAN": 0.0, "PBEsol": 0.0, "RPBE": 0.0}, "main_hops": [{"hop": 1, "between_forms": ["A", "A"], "atoms_that_move_A": [["F", 1.65]], "F_at_the_top": {"neighbours_A": {"Ta": [2.1, 2.11, 2.11, 2.11]}, "next_atom_beyond_those_A": 3.07, "Voronoi_volume_A3": 12.5, "Bader_charge_e": -0.88}, "top_over_its_two_ends_eV": {"r²SCAN": [0.5, 0.5]}, "top_over_the_lowest_form_eV": {"r²SCAN": 0.5}}], "lowest_route_in_any_direction": {"hops_in_a_repeat": 3, "repeat_A": 3.3, "highest_hop": 1, "migration_barrier_eV": {"r²SCAN": 0.5, "PBEsol": 0.45, "RPBE": 0.4}}}], "at_the_boundary": [{"defect": "F on a site", "searched": {"PET-MAD": {"starts": 27, "forms": 10}, "r²SCAN": {"forms": 1}}, "forms": [{"form": "A", "F": {"height_A": 3.19, "neighbours_A": {"Ta": [2.25, 2.28, 2.28, 2.29, 2.35]}, "next_atom_beyond_those_A": 2.89, "Voronoi_volume_A3": 14.0, "from_the_nearest_Ta_site_A": 1.18}, "over_the_lowest_form_eV": {"r²SCAN": 0.0}}], "lowest_form_over_the_lowest_state_of_F_here_eV": {"r²SCAN": 0.28, "PBEsol": 0.24, "RPBE": 0.2}}, {"defect": "F in place of Ta, with one Ta vacancy", "searched": {"PET-MAD": {"starts": 190, "forms": 202, "paths": 672}, "r²SCAN": {"forms": 22, "paths": 12, "further_tops_looked_at": 9}}, "forms": [{"form": "A", "F": {"height_A": 0.49, "neighbours_A": {"Ta": [2.15, 2.15, 2.3, 2.33]}, "next_atom_beyond_those_A": 2.94, "Voronoi_volume_A3": 16.5, "from_the_nearest_Ta_site_A": 1.66}, "emptiest_Ta_site_before_it_was_emptied": {"height_A": 3.31, "neighbours_A": {"Ta": [2.76, 2.79, 2.79, 2.87, 2.88, 2.88, 2.9, 3.21, 3.21, 3.32, 3.32, 3.32, 3.33, 3.35]}, "next_atom_beyond_those_A": 4.25, "Voronoi_volume_A3": 18.4}, "nearest_atom_to_that_site_now_A": 1.76, "F_to_that_A": 5.65, "host_atoms_well_off_their_sites": 6, "over_the_lowest_form_eV": {"r²SCAN": 0.0}}, {"form": "B", "F": {"height_A": 2.77, "neighbours_A": {"Ta": [2.26, 2.29, 2.33, 2.42, 2.42, 2.43]}, "next_atom_beyond_those_A": 3.49, "Voronoi_volume_A3": 13.8, "from_the_nearest_Ta_site_A": 0.89}, "emptiest_Ta_site_before_it_was_emptied": {"height_A": 2.46, "neighbours_A": {"Ta": [2.7, 2.77, 2.79, 2.79, 2.79, 2.83, 2.98, 2.98, 3.15, 3.31, 3.31, 3.53, 3.53]}, "next_atom_beyond_those_A": 4.46, "Voronoi_volume_A3": 17.9}, "nearest_atom_to_that_site_now_A": 1.64, "F_to_that_A": 3.77, "host_atoms_well_off_their_sites": 7, "over_the_lowest_form_eV": {"r²SCAN": 0.23}}], "lowest_form_over_the_lowest_state_of_F_here_eV": {"r²SCAN": 0.55, "PBEsol": 0.66, "RPBE": 0.42}, "main_hops": [{"hop": 1, "between_forms": ["one that isn't listed", "one that isn't listed"], "atoms_that_move_A": [["F", 2.72], ["Ta", 1.29]], "F_at_the_top": {"height_A": 0.03, "neighbours_A": {"Ta": [2.1, 2.12, 2.18]}, "next_atom_beyond_those_A": 3.13, "Voronoi_volume_A3": 16.9}, "top_over_the_lowest_form_eV": {"r²SCAN": 1.81}}, {"hop": 2, "between_forms": ["B", "B"], "atoms_that_move_A": [["F", 3.01]], "F_at_the_top": {"height_A": 3.38, "neighbours_A": {"Ta": [2.02, 2.04, 2.23]}, "next_atom_beyond_those_A": 2.71, "Voronoi_volume_A3": 14.8}, "top_over_its_two_ends_eV": {"r²SCAN": [1.6, 1.6]}, "top_over_the_lowest_form_eV": {"r²SCAN": 1.83}}], "lowest_route_along_[1-10]": {"hops_in_a_repeat": 18, "repeat_A": {"[1-10]": 9.35, "[11-2]": 0.0}, "highest_hop": 2, "migration_barrier_eV": {"r²SCAN": 1.83, "PBEsol": 1.55, "RPBE": 1.67}}, "lowest_route_along_[11-2]": {"hops_in_a_repeat": 18, "repeat_A": {"[1-10]": 4.67, "[11-2]": 8.1}, "highest_hop": 2, "migration_barrier_eV": {"r²SCAN": 1.83, "PBEsol": 1.55, "RPBE": 1.67}}}, {"defect": "F as an interstitial", "searched": {"PET-MAD": {"starts": 81, "forms": 24, "paths": 750}, "r²SCAN": {"forms": 10, "paths": 11, "further_tops_looked_at": 12}}, "forms": [{"form": "A", "F": {"height_A": 0.0, "neighbours_A": {"Ta": [2.22, 2.22, 2.23, 2.28, 2.28]}, "next_atom_beyond_those_A": 3.47, "Voronoi_volume_A3": 13.8}, "host_atoms_well_off_their_sites": 4, "over_the_lowest_form_eV": {"r²SCAN": 0.0}}, {"form": "B", "F": {"height_A": 0.0, "neighbours_A": {"Ta": [2.22, 2.23, 2.23, 2.28, 2.28]}, "next_atom_beyond_those_A": 3.48, "Voronoi_volume_A3": 13.8}, "host_atoms_well_off_their_sites": 2, "over_the_lowest_form_eV": {"r²SCAN": 0.01}}, {"form": "C", "F": {"height_A": 1.43, "neighbours_A": {"Ta": [2.19, 2.2, 2.26, 2.29, 2.42]}, "next_atom_beyond_those_A": 2.9, "Voronoi_volume_A3": 13.6}, "host_atoms_well_off_their_sites": 5, "over_the_lowest_form_eV": {"r²SCAN": 0.23}}, {"form": "D", "F": {"height_A": 1.42, "neighbours_A": {"Ta": [2.19, 2.2, 2.26, 2.3, 2.41]}, "next_atom_beyond_those_A": 2.88, "Voronoi_volume_A3": 13.6}, "over_the_lowest_form_eV": {"r²SCAN": 0.23}}, {"form": "E", "F": {"height_A": 1.42, "neighbours_A": {"Ta": [2.19, 2.2, 2.27, 2.3, 2.41]}, "next_atom_beyond_those_A": 2.87, "Voronoi_volume_A3": 13.6}, "host_atoms_well_off_their_sites": 5, "over_the_lowest_form_eV": {"r²SCAN": 0.23}}, {"form": "F", "F": {"height_A": 1.32, "neighbours_A": {"Ta": [2.24, 2.25, 2.28, 2.3, 2.33, 2.54]}, "next_atom_beyond_those_A": 3.46, "Voronoi_volume_A3": 13.1}, "host_atoms_well_off_their_sites": 2, "over_the_lowest_form_eV": {"r²SCAN": 0.74}}], "lowest_form_over_the_lowest_state_of_F_here_eV": {"r²SCAN": 0.0, "PBEsol": 0.0, "RPBE": 0.0}, "main_hops": [{"hop": 1, "between_forms": ["E", "D"], "atoms_that_move_A": [["Ta", 1.71], ["Ta", 1.47], ["Ta", 1.47], ["Ta", 0.9], ["Ta", 0.89]], "Ta_at_the_top": {"height_A": 0.01, "neighbours_A": {"Ta": [2.54, 2.57, 2.84, 2.9, 2.91, 2.99, 3.0, 3.11, 3.12, 3.14, 3.16]}, "next_atom_beyond_those_A": 4.13, "Voronoi_volume_A3": 18.0}, "top_over_its_two_ends_eV": {"r²SCAN": [0.57, 0.58]}, "top_over_the_lowest_form_eV": {"r²SCAN": 0.81}}, {"hop": 2, "between_forms": ["F", "C"], "atoms_that_move_A": [["F", 1.74], ["Ta", 1.1], ["Ta", 0.94]], "F_at_the_top": {"height_A": 1.31, "neighbours_A": {"Ta": [2.21, 2.28, 2.31, 2.33, 2.34, 2.49]}, "next_atom_beyond_those_A": 3.49, "Voronoi_volume_A3": 13.2}, "top_over_its_two_ends_eV": {"r²SCAN": [0.08, 0.6]}, "top_over_the_lowest_form_eV": {"r²SCAN": 0.82}}, {"hop": 3, "between_forms": ["F", "B"], "atoms_that_move_A": [["F", 1.78]], "F_at_the_top": {"height_A": 0.98, "neighbours_A": {"Ta": [2.19, 2.19, 2.21, 2.55, 2.56]}, "next_atom_beyond_those_A": 2.96, "Voronoi_volume_A3": 13.8}, "top_over_its_two_ends_eV": {"r²SCAN": [0.11, 0.84]}, "top_over_the_lowest_form_eV": {"r²SCAN": 0.85}}, {"hop": 4, "between_forms": ["B", "B"], "atoms_that_move_A": [["F", 2.16], ["Ta", 1.69], ["Ta", 1.68], ["Ta", 1.43], ["Ta", 0.85], ["Ta", 0.84]], "F_at_the_top": {"height_A": 0.01, "neighbours_A": {"Ta": [2.04, 2.05, 2.08]}, "next_atom_beyond_those_A": 3.1, "Voronoi_volume_A3": 14.8}, "top_over_its_two_ends_eV": {"r²SCAN": [1.46, 1.46]}, "top_over_the_lowest_form_eV": {"r²SCAN": 1.47}}], "lowest_route_along_[1-10]": {"hops_in_a_repeat": 11, "repeat_A": {"[1-10]": 4.67, "[11-2]": 8.1}, "highest_hop": 4, "migration_barrier_eV": {"r²SCAN": 1.47, "PBEsol": 1.29, "RPBE": 1.29}}, "lowest_route_along_[11-2]": {"hops_in_a_repeat": 11, "repeat_A": {"[1-10]": 4.67, "[11-2]": 8.1}, "highest_hop": 4, "migration_barrier_eV": {"r²SCAN": 1.47, "PBEsol": 1.29, "RPBE": 1.29}}}], "result": {"in the perfect crystal": {"carried_in_r²SCAN_by": "F as an interstitial", "activation_energy_eV": {"r²SCAN": 0.5, "PBEsol": 0.45, "RPBE": 0.4}}, "along [1-10]": {"carried_in_r²SCAN_by": "F as an interstitial", "activation_energy_eV": {"r²SCAN": 1.47, "PBEsol": 1.29, "RPBE": 1.29}}, "along [11-2]": {"carried_in_r²SCAN_by": "F as an interstitial", "activation_energy_eV": {"r²SCAN": 1.47, "PBEsol": 1.29, "RPBE": 1.29}}, "segregation_energy_eV_negative_if_bound": {"r²SCAN": -0.9, "PBEsol": -1.03, "RPBE": -0.95}, "easiest_top_over_the_lowest_state_in_the_perfect_crystal_eV": {"r²SCAN": 0.56, "PBEsol": 0.26, "RPBE": 0.34}, "easiest_direction_less_the_perfect_crystal_eV": {"r²SCAN": 0.96, "PBEsol": 0.84, "RPBE": 0.89}, "agreement": "The methods agree on the sign. In r²SCAN, PBEsol and RPBE the activation energy is higher along the boundary. They span 0.12 eV, or 12% of the largest.", "with_the_segregation_energy_counted": {"about": "That difference plus the segregation energy is the change in the activation energy of the flux of F, while it's dilute and in equilibrium with the perfect crystal. A strongly bound one soon fills its sites, and then gains less.", "easiest_direction_less_the_perfect_crystal_eV": {"r²SCAN": 0.06, "PBEsol": -0.19, "RPBE": -0.06}, "agreement": "The methods disagree on the sign. In PBEsol and RPBE that flux has a lower activation energy along the boundary. In r²SCAN that flux has a higher activation energy along the boundary. They span 0.25 eV, or 132% of the largest."}, "log10_rates": {"about": "The common logarithm of (kT/h) exp(−E/kT), per second, with that activation energy as E. The prefactor is assumed, and entropies and correlation are left out, so it may be off by a few powers of ten.", "at_100_C": {"easiest direction": {"r²SCAN": -7.0, "PBEsol": -4.5, "RPBE": -4.5, "spread": 2.5}, "perfect crystal": {"r²SCAN": 6.1, "PBEsol": 6.8, "RPBE": 7.5, "spread": 1.4}}, "at_400_C": {"easiest direction": {"r²SCAN": 2.1, "PBEsol": 3.5, "RPBE": 3.5, "spread": 1.4}, "perfect crystal": {"r²SCAN": 9.4, "PBEsol": 9.8, "RPBE": 10.2, "spread": 0.8}}}}, "structures": {"of": "F as an interstitial, at the boundary, relaxed in r²SCAN", "cell_A": [[9.3474, 0.0, 0.0], [4.6737, 8.0951, 0.0], [0.0, 0.0, 28.5503]], "boundary_at_z_A": 14.28, "symbols": "Ta Ta Ta Ta Ta Ta Ta Ta Ta Ta Ta Ta Ta Ta Ta Ta Ta Ta Ta Ta Ta Ta Ta Ta Ta Ta Ta Ta Ta Ta Ta Ta Ta Ta Ta Ta Ta Ta Ta Ta Ta Ta Ta Ta Ta Ta Ta Ta Ta Ta Ta Ta Ta Ta Ta Ta Ta Ta Ta Ta Ta Ta Ta Ta Ta Ta Ta Ta Ta Ta Ta Ta Ta Ta Ta Ta Ta Ta Ta Ta Ta Ta Ta Ta Ta Ta Ta Ta Ta Ta Ta Ta Ta Ta Ta Ta Ta Ta Ta Ta Ta Ta Ta Ta Ta Ta Ta Ta Ta Ta Ta Ta Ta Ta Ta Ta Ta Ta F", "lowest_form_A": [[4.67, 2.7, 0.0], [2.17, 1.25, 0.0], [10.82, 6.25, 0.0], [4.67, 5.59, 0.0], [7.18, 1.25, 0.0], [7.87, 6.25, 0.0], [9.35, 3.69, 0.0], [0.0, 0.0, 1.42], [2.42, 4.0, 1.48], [4.67, 0.1, 1.48], [6.92, 4.0, 1.48], [2.42, 4.0, 27.08], [6.92, 4.0, 27.08], [4.67, 0.1, 27.08], [0.0, 0.0, 27.13], [6.9, 6.81, 2.45], [11.8, 6.81, 2.45], [9.35, 2.57, 2.45], [4.67, 2.69, 2.58], [9.35, 5.4, 2.69], [4.67, 5.36, 3.3], [6.98, 1.36, 3.3], [2.37, 1.36, 3.31], [-0.0, -0.0, 4.28], [9.35, 8.05, 4.3], [11.65, 4.07, 4.28], [7.05, 4.07, 4.28], [9.35, 2.69, 5.22], [11.7, 6.75, 5.23], [6.99, 6.75, 5.23], [4.67, 2.7, 5.31], [9.35, 5.41, 6.06], [7.02, 1.34, 6.17], [2.33, 1.34, 6.16], [4.67, 5.41, 6.17], [2.34, 4.06, 7.1], [-0.0, -0.01, 7.15], [7.01, 4.06, 7.1], [4.68, -0.0, 7.14], [7.0, 6.73, 8.11], [11.69, 6.74, 8.12], [9.35, 2.72, 8.02], [4.67, 2.71, 8.13], [9.34, 5.39, 8.95], [7.02, 1.35, 8.97], [2.32, 1.35, 8.97], [4.67, 5.4, 9.04], [2.36, 4.07, 9.96], [6.98, 4.08, 9.95], [4.68, 0.0, 9.93], [0.01, -0.04, 9.98], [11.69, 6.76, 11.08], [9.35, 2.71, 10.85], [7.01, 6.74, 11.04], [4.68, 2.7, 11.07], [9.35, 5.34, 11.69], [2.29, 1.39, 11.7], [4.66, 5.39, 11.96], [7.11, 1.42, 11.7], [11.61, 4.01, 12.83], [7.09, 4.04, 12.82], [9.48, 8.17, 12.64], [0.02, 0.07, 12.82], [9.41, 5.58, 14.27], [12.4, 6.32, 14.28], [2.52, 1.31, 14.28], [9.33, 2.69, 14.27], [6.16, 6.26, 14.28], [6.81, 1.23, 14.27], [4.67, 3.53, 14.28], [0.02, 0.07, 15.73], [11.61, 4.01, 15.72], [9.48, 8.17, 15.91], [7.09, 4.04, 15.73], [7.11, 1.41, 16.84], [2.29, 1.39, 16.85], [4.66, 5.39, 16.6], [9.35, 5.34, 16.86], [4.69, 2.7, 17.48], [9.35, 2.71, 17.7], [7.01, 6.74, 17.52], [11.69, 6.76, 17.48], [0.01, -0.04, 18.57], [4.68, 0.0, 18.62], [6.98, 4.08, 18.6], [2.36, 4.07, 18.59], [4.67, 5.4, 19.52], [2.32, 1.35, 19.58], [7.02, 1.36, 19.58], [9.35, 5.39, 19.6], [4.67, 2.71, 20.42], [7.0, 6.73, 20.44], [11.69, 6.74, 20.43], [9.35, 2.72, 20.53], [2.34, 4.06, 21.45], [-0.0, -0.01, 21.4], [7.01, 4.06, 21.45], [4.68, -0.0, 21.41], [7.02, 1.34, 22.38], [2.33, 1.34, 22.38], [4.67, 5.41, 22.38], [9.35, 5.41, 22.49], [4.68, 2.7, 23.24], [6.99, 6.75, 23.32], [11.71, 6.75, 23.32], [9.35, 2.69, 23.33], [11.65, 4.07, 24.27], [7.05, 4.07, 24.28], [9.35, 8.05, 24.25], [0.0, -0.0, 24.27], [2.37, 1.36, 25.24], [4.67, 5.36, 25.25], [6.98, 1.36, 25.25], [9.35, 5.4, 25.86], [4.67, 2.69, 25.97], [11.8, 6.81, 26.1], [9.35, 2.57, 26.1], [6.9, 6.81, 26.1], [8.1, 7.38, 14.28]], "top_of_the_easiest_route_A": [[4.67, 2.7, 0.0], [2.17, 1.25, 0.0], [10.82, 6.25, 0.0], [4.67, 5.59, 0.0], [7.18, 1.25, 0.0], [7.87, 6.25, 0.0], [9.35, 3.69, 0.0], [0.0, 0.0, 1.42], [2.42, 4.0, 1.48], [4.67, 0.1, 1.48], [6.92, 4.0, 1.48], [2.42, 4.0, 27.08], [6.92, 4.0, 27.08], [4.67, 0.1, 27.08], [0.0, 0.0, 27.13], [6.9, 6.81, 2.44], [11.79, 6.81, 2.44], [9.35, 2.57, 2.44], [4.67, 2.7, 2.59], [9.35, 5.4, 2.69], [4.67, 5.36, 3.3], [6.98, 1.36, 3.3], [2.37, 1.36, 3.3], [0.0, -0.0, 4.28], [9.35, 8.06, 4.29], [11.65, 4.07, 4.29], [7.04, 4.07, 4.29], [9.35, 2.68, 5.22], [11.7, 6.75, 5.22], [6.99, 6.75, 5.22], [4.67, 2.7, 5.31], [9.35, 5.4, 6.04], [7.02, 1.34, 6.18], [2.33, 1.34, 6.18], [4.67, 5.4, 6.17], [2.33, 4.05, 7.11], [-0.0, -0.0, 7.15], [7.02, 4.05, 7.11], [4.68, -0.01, 7.12], [7.01, 6.74, 8.07], [11.68, 6.74, 8.07], [9.35, 2.7, 8.07], [4.67, 2.7, 8.14], [9.35, 5.4, 8.93], [7.02, 1.34, 9.02], [2.33, 1.34, 9.01], [4.67, 5.41, 9.02], [2.35, 4.04, 9.94], [6.99, 4.03, 9.93], [4.68, 0.02, 9.94], [-0.0, -0.01, 10.01], [11.67, 6.74, 10.96], [9.34, 2.71, 10.95], [7.02, 6.73, 10.95], [4.68, 2.7, 11.02], [9.35, 5.4, 11.7], [2.27, 1.31, 11.78], [4.67, 5.46, 11.81], [7.07, 1.31, 11.81], [11.58, 4.1, 12.81], [7.11, 4.1, 12.79], [9.35, 7.97, 12.81], [-0.01, -0.01, 12.87], [9.36, 5.4, 14.28], [11.82, 6.82, 14.28], [2.74, 1.58, 14.28], [9.3, 2.54, 14.27], [6.85, 6.78, 14.27], [6.39, 1.74, 14.28], [4.7, 4.65, 14.28], [-0.01, -0.01, 15.68], [11.58, 4.1, 15.74], [9.35, 7.97, 15.74], [7.12, 4.1, 15.76], [7.07, 1.31, 16.74], [2.27, 1.31, 16.77], [4.68, 5.46, 16.74], [9.35, 5.4, 16.85], [4.68, 2.7, 17.53], [9.34, 2.71, 17.6], [7.02, 6.73, 17.6], [11.68, 6.74, 17.59], [-0.0, -0.01, 18.54], [4.68, 0.02, 18.61], [6.99, 4.03, 18.62], [2.36, 4.04, 18.61], [4.67, 5.41, 19.54], [2.33, 1.34, 19.54], [7.02, 1.34, 19.54], [9.35, 5.4, 19.62], [4.67, 2.7, 20.41], [7.02, 6.74, 20.48], [11.68, 6.74, 20.48], [9.35, 2.7, 20.48], [2.33, 4.05, 21.44], [-0.0, -0.0, 21.4], [7.02, 4.05, 21.44], [4.68, -0.01, 21.44], [7.02, 1.34, 22.38], [2.33, 1.34, 22.37], [4.68, 5.4, 22.38], [9.35, 5.4, 22.51], [4.67, 2.7, 23.24], [7.0, 6.75, 23.33], [11.7, 6.76, 23.33], [9.35, 2.68, 23.33], [11.65, 4.07, 24.26], [7.04, 4.07, 24.27], [9.35, 8.06, 24.26], [0.0, -0.0, 24.28], [2.37, 1.36, 25.25], [4.67, 5.36, 25.25], [6.98, 1.36, 25.25], [9.35, 5.4, 25.86], [4.67, 2.7, 25.96], [11.8, 6.81, 26.11], [9.35, 2.57, 26.11], [6.9, 6.81, 26.1], [4.54, 2.61, 14.28]]}, "notes_on_the_results": {"doubts": ["For F as an interstitial, at the boundary: its highest hop along [1-10] moves 6 atoms at once, by 8.7 Å in all, in a cell only 9.3 Å wide, so its barrier may depend on that width.", "For F as an interstitial, at the boundary: its highest hop along [11-2] moves 6 atoms at once, by 8.7 Å in all, in a cell only 9.3 Å wide, so its barrier may depend on that width."]}, "run_times": ["search for forms and paths on the learned potential PET-MAD, 36 runs (117 to 129 atoms): 1 to 3,349 s each on 8 vCPUs (AMD EPYC 9755, AMD EPYC 9845).", "search for forms and paths on the learned potential PET-MAD, 2 runs (117 to 119 atoms): 2,940 to 5,334 s each on 16 vCPUs (AMD EPYC 9755, Intel Xeon Platinum 8259CL).", "force constants on the learned potential PET-MAD, from which DFT's optimiser starts, 30 runs (117 to 119 atoms): 31 to 150 s each on 8 vCPUs (AMD EPYC 9755).", "r²SCAN relaxations of forms, paths and saddles in the DFT code, 35 runs (117 to 119 atoms): 2 to 371 s each on one H100.", "r²SCAN single point, with a search for lower electronic states, in the DFT code, 21 runs (117 to 129 atoms): 56 to 105 s each on one H100.", "PBEsol stresses of the perfect crystal, for its lattice, in the DFT code (1 atoms): 38 s on 16 vCPUs (Intel Xeon).", "PBEsol single point, with a search for lower electronic states, in the DFT code, 12 runs (117 to 129 atoms): 20 to 47 s each on one H100.", "RPBE stresses of the perfect crystal, for its lattice, in the DFT code (1 atoms): 9 s on 16 vCPUs (Intel Xeon).", "RPBE single point, with a search for lower electronic states, in the DFT code, 12 runs (117 to 129 atoms): 21 to 45 s each on one H100.", "r²SCAN relaxations of forms, paths and saddles in the DFT code, 15 runs (128 to 129 atoms): 28 to 3,884 s each on 16 vCPUs (AMD EPYC 9755, Intel Xeon Platinum 8488C).", "r²SCAN relaxations of forms, paths and saddles in the DFT code, in which at least one calculation stopped for want of memory, 2 runs: 559 to 719 s each on 16 vCPUs (AMD EPYC 9755).", "r²SCAN relaxations of forms, paths and saddles in the DFT code, 2 runs (129 atoms): 1,170 to 1,663 s each on 32 vCPUs (AMD EPYC 9755)."]}